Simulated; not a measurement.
{"formula": "La4NiAl", "space_group": "P2_1/m", "property": "plasma frequency and Fermi velocity", "method": {"name": "r²SCAN", "program": "The DFT code and BoltzTraP2 26.3.1", "known_error": "In our tests on 28 metals, its plasma frequencies missed the measured ones by 13% in the median and were mostly too high, most of all in the magnets Fe and FeSn, at 1.7 and 2.6 times the measured."}, "notes": ["BoltzTraP2 interpolated the bands from 3474 irreducible k-points. The sums over the Fermi surface are at 300 K, without spin–orbit coupling. The plasma frequency is Drude's, unscreened. All electrons are taken to have one mean free path λ, which isn't calculated. Correlations that make electrons heavier are left out.", "These are the figures of the magnetic order that is given, and can change much with that order."], "caution": "The crystal's structure or ground state is in some doubt; see the notes after the results.", "structure": {"cell": {"a": 5.739, "b": 7.179, "c": 8.65, "beta": 102.47}, "sites": [["La", "2e", 0.1135, 0.25, 0.0361], ["La", "2e", 0.7863, 0.25, 0.6068], ["La", "4f", 0.3608, 0.5095, 0.7598], ["Ni", "2e", 0.6423, 0.25, 0.9514], ["Al", "2e", 0.2229, 0.25, 0.4144]], "relaxed_in": "r²SCAN", "starting_structure": "a calculated one from the Alexandria database"}, "values": {"plasma_frequency_eV": 2.24, "rms_fermi_velocity_1e5_m_per_s": 2.42, "resistivity_times_mean_free_path_1e-16_ohm_m2": 25.9, "lowest_plasma_frequency_eV": 1.85, "highest_plasma_frequency_eV": 2.52, "resistivity_times_mean_free_path_along_best_axis_1e-16_ohm_m2": 21.6, "resistivity_times_mean_free_path_along_worst_axis_1e-16_ohm_m2": 34.5, "spin_polarisation_of_current_percent": 8}, "ground_state": {"method": "r²SCAN", "program": "dft", "energy_above_hull_meV_per_atom": 58, "magnetic_order": "ferromagnetic", "kind_of_order_is_decided_in_this_method": false}, "notes_on_the_results": {"notes": ["The plasma frequency is 2.52 eV along b, 2.29 at 2° from [101] and 1.85 at 23° from a, with a root mean square of 2.24.", "The resistivity times λ is 21.6 × 10⁻¹⁶ Ω m² along b, 24.7 at 18° from the normal to the ab plane and 34.5 at 18° from a, with a harmonic mean of 25.9.", "The mean plasma frequency is 1.65 eV for the majority spin and 1.52 eV for the minority spin, which add in squares. In these sums the two spins have 0.52 and 0.43 states per eV and atom, with root-mean-square velocities of 2.40 and 2.45 × 10⁵ m/s. With one relaxation time, the current's spin polarisation is 8%, in favour of the majority spin.", "The remaining notes are on the crystal's structure and ground state.", "The magnetic order is undecided, since a rougher run with opposed spins, which are slight within the atomic spheres, ended near or below parallel spins and wasn't followed up. DFT often gives a metal weak moments that the real one lacks, so this one's may not be real."]}, "run_times": {"this_property": ["r²SCAN single point with band energies, 15 runs (12 atoms, 270 k-points, spin-polarised): from 85 s (bands at 186 k-points) to 2.6 min (bands at 579 k-points) on 16 vCPUs (AMD EPYC), summing to 31 min.", "BoltzTraP2, band interpolation and Boltzmann transport, 4 runs (12 atoms, 20 bands): from 5 s (74 irreducible k-points) to 14 s (1,265 irreducible k-points) on 4 vCPUs (AMD EPYC), summing to 30 s.", "BoltzTraP2, band interpolation and Boltzmann transport (12 atoms, 20 bands, 3,474 irreducible k-points): 37 s on 32 vCPUs (Intel Xeon).", "Together these used 8.5 vCPU-hours."]}}